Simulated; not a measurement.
{"fragment": "Rh(CO)", "formula": "RhCO", "covered_by": "Cl*, 4 in the cell, or 2.5 a nm²", "face": "MnP-type RhSi(011)", "about": "Part of a network of reactions for the thermal atomic layer deposition of RhSi on itself. The slab was cut from the crystal at rev-vdW-DF2's lattice (a = 5.570, b = 3.107, c = 6.393 Å), and is 7.0 Å thick, with its lowest 50% of atoms held and Si outermost. In rev-vdW-DF2 it had the lowest surface energy of 38 endings of 9 low-index faces that aren't polar, each in its smallest cell, at chemical potentials midway between those of the film's equilibria with its two neighbouring solids. In rev-vdW-DF2's tests of this slab with Cl, CO and an adatom, a finer k-mesh than the energies' moved an energy of adsorption by up to 0.02 eV (1.2%), and more held layers by 0.05 eV (3.8%), where the percentages are of those energies' mean size. The film is taken to be this form of the crystal, though it may grow in another, or be amorphous.", "method": "Plane-wave PAW DFT in our DFT code. rev-vdW-DF2 made the structures and vibrations, from starts that learned potentials proposed, and r²SCAN+rVV10, optB88-vdW and RPBE are single points on those structures. optB88-vdW is close kin to rev-vdW-DF2, so their agreement shows little. RPBE has no dispersion, so it binds large fragments too weakly, to the slab and to each other. A star marks what is adsorbed. Energies are electronic, with no zero-point energy unless they say so. PET-MAD ran with D3 dispersion. The slab is Rh48Si48, with its lowest 48 atoms held, in a cell of 1.58 nm² by 25 Å, with a dipole correction. Its k-mesh is 2×2 shifted for structures and 2×2 shifted for energies, which are extrapolated from a Gaussian smearing of 0.2 eV. Each energy had a search for lower electronic states. rev-vdW-DF2's also tested for a magnet, and the other methods have spin only where it found one. In a bond or a structure the slab's atoms are marked (s) and the layer's (l), and z is from the slab's highest atom under the layer alone. Atoms count as bonded within 1.22 times the sum of their covalent radii plus 0.1 Å, and hollows of different stacking aren't told apart. Wavenumbers are with the slab held still, so by the reduced mass the stretch of a bond to one of its atoms is too low, by up to about half where that atom is much the lighter. The layer is held still too, so the stretch of a heavy atom's bond to one of its light atoms can be several times too low. The layer's copies are spectators, and whatever the equation names is added to them. Every structure has that same count, which stay whole on the slab but are arranged anew, and its energy is taken against the layer alone, as its own search arranged it, which needn't be the lowest way. What is added can squeeze the spectators into the rest of a small cell, which can cost more than on a wide face at this coverage. Only a metal atom that is added, bare or in a complex, may bond to spectators, and not if one of its ligands is their like. Any other bond to one counts as another species, and so as another step. Whether such a layer would form, or last at a process's temperature, isn't tested here.", "the_layer_alone_in_rev-vdW-DF2": {"copies_by_their_bonds": {"Cl to 1 Si": 4}}, "known_errors": ["Against 9 binding energies of H, O and small molecules on Ru, Rh and Ir, derived from measurements, the mean absolute error was 0.33 eV (29% of the mean size) in rev-vdW-DF2, 0.49 (43%) in r²SCAN+rVV10, 0.33 (29%) in optB88-vdW and 0.29 (25%) in RPBE. In rev-vdW-DF2, all of them were too strong. RPBE's error is mostly that of NH₃ and two alkanes, which it binds too weakly or not at all. In rev-vdW-DF2, 7 differences between them of over 0.2 eV (0.61 on average) were 25% off, and 100% had the right sign. So rev-vdW-DF2 missed our pass mark (0.2 eV and 25%, with differences under 50% off and 85% right in sign). Trends between faces are barely tested. No measured case had a halogen, a precursor or a large ligand, or was on Mo or a compound.", "In all 26 whole reactions that were checked against tabulated enthalpies (of metal halides, carbonyls and RuO₄), all four methods put the way from the gaseous precursor to the film too far uphill, by a mean 1.6 to 1.9 eV a molecule (47% to 57% of the mean size). Their spread doesn't show this error, and how it's shared among the steps is unknown.", "That check is of clean faces. Among spectators only two values were checked, water's binding among O on Ru and CO's barrier to burning among O on Rh (with 0.44 of a layer, against the measured 0.5), and the mean absolute error was 0.18 eV (20% of the mean size) in rev-vdW-DF2, 0.33 (37%) in r²SCAN+rVV10, 0.18 (21%) in optB88-vdW and 0.27 (30%) in RPBE. These are too few for a pass.", "A lower arrangement may exist. A fragment that is no step's reactant has seldom had such a start.", "Of 161 random states and tops on covered faces, a search twice as long from another seed found one lower by over 0.1 eV for 29 (18%), by 1.12 eV at most, and only a higher one for 25. It found one for 1 of the 2 that had none.", "In 14 random cases with no spin in the narrower cells, VASP's r²SCAN+rVV10 gave the saddles' heights over their two ends within 0.008 eV of this program's on average (1.0% of their mean size), and 0.04 eV at worst."], "search": "The learned potential PET-MAD relaxed 64 starts, and then 32 changes to the lowest. Another learned potential relaxed the lowest again. DFT relaxed 5 of the proposed structures.", "reaction": "Rh(solid) + CH4(g) + H2O(g) → Rh(CO)* + 3 H2(g)", "its_energy_eV": {"covered": {"rev-vdW-DF2": 1.27, "r²SCAN+rVV10": 1.45, "optB88-vdW": 1.14, "RPBE": 1.52, "range": "0.38 eV, 28% of their mean size (0.31 eV without RPBE)", "signs": "agree"}, "clean": {"rev-vdW-DF2": 1.33, "r²SCAN+rVV10": 1.54, "optB88-vdW": 1.21, "RPBE": 1.51}}, "rise_from_the_clean_face_eV": {"rev-vdW-DF2": -0.06, "r²SCAN+rVV10": -0.09, "optB88-vdW": -0.07, "RPBE": 0.01, "range": "0.10 eV, of values near zero (0.03 eV without RPBE)", "signs": "too near zero to tell"}, "in_rev-vdW-DF2": {"bonded": "Rh to 4 Rh and 2 Si", "bonded_on_the_clean_face": "Rh to 4 Rh and 2 Si", "bonds_to_the_slab_Å": {"Rh1–Si(s)": [2.28, 2.43], "Rh1–Rh(s)": [2.71, 2.79, 2.94, 2.95]}, "own_bonds_Å": {"Rh1–C2": 1.87, "C2–O3": 1.15}, "bader_charge_e": -0.4, "bader_charges_e": {"Rh1": -0.26, "C2": 0.95, "O3": -1.09}, "work_function_eV": {"the_layer_alone": 5.63, "with_it": 5.61}, "wavenumbers_cm-1": "60 66 121 148 173 362 403 463 1988", "to_the_nearest_spectators_Å": ["O3–Cl(l) 3.67", "Rh1–Cl(l) 4.20", "Rh1–Cl(l) 4.77"], "structure_Å": "Rh1 0.00 0.00 0.74; C2 0.54 1.38 1.88; O3 0.92 2.21 2.59; Si(s) -0.09 0.08 -1.69; Rh(s) -2.39 -0.23 -0.97; Rh(s) 2.00 1.19 -1.05; Rh(s) -0.69 2.28 -0.72; Rh(s) -0.33 -2.22 -0.79; Si(s) 1.83 -1.13 0.00; Cl(l) 4.47 1.44 2.07; Cl(l) -3.32 2.18 2.09; Cl(l) 0.61 -4.54 2.07"}, "run_times": ["a search for a fragment's layers with the learned potential PET-MAD (116 atoms): 2,883 s on 16 vCPUs (AMD EPYC).", "anneals by molecular dynamics, and relaxations with a learned potential, and not DFT (100 atoms): 84 s on one shared H100.", "relaxations with a learned potential, and not DFT, 2 runs (100 to 103 atoms): 1 s each on one shared H100.", "rev-vdW-DF2 relaxation of a slab in our DFT code, 10 runs (100 to 103 atoms): 70 to 1,251 s each on 16 vCPUs (AMD EPYC, Intel Xeon).", "rev-vdW-DF2 single point on a slab in our DFT code, with a search for lower electronic states, 4 runs (100 to 103 atoms): 25 to 415 s each on 16 vCPUs (AMD EPYC).", "a search for a fragment's poses with the learned potential PET-MAD (99 atoms): 448 s on 16 vCPUs (AMD EPYC).", "a search for a fragment's poses among spectators with the learned potential PET-MAD (103 atoms): 438 s on 16 vCPUs (Intel Xeon).", "r²SCAN+rVV10 single point on a slab in our DFT code, with a search for lower electronic states, 2 runs (100 to 103 atoms): 169 to 339 s each on 16 vCPUs (AMD EPYC, Intel Xeon).", "optB88-vdW single point on a slab in our DFT code, with a search for lower electronic states, 2 runs (100 to 103 atoms): 65 to 70 s each on 16 vCPUs (AMD EPYC).", "RPBE single point on a slab in our DFT code, with a search for lower electronic states, 2 runs (100 to 103 atoms): 37 to 44 s each on 16 vCPUs (AMD EPYC, Intel Xeon).", "rev-vdW-DF2 force constants of an adsorbate by finite differences in our DFT code (103 atoms): 1,035 s on 16 vCPUs (Intel Xeon)."]}